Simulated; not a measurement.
{"formula": "La2FeAl", "space_group": "Cm", "property": "magnetic ordering temperature, exchange couplings and magnons", "method": {"name": "r²SCAN linear response, with a classical Monte Carlo", "program": "The DFT code and UppASD 6.0.2"}, "notes": ["The spins are turned slightly, with all the electrons free to relax, and the energy is mapped on E = −Σ J e·e over pairs of unit vectors, so a positive J favours parallel spins.", "The model leaves out anisotropy, which can hold a collinear order against a small gain.", "The Curie–Weiss temperature is much rougher than an ordering temperature, and can have the wrong sign where couplings compete.", "A coupling's neighbours are the number of such pairs that an atom of its first site has, on average.", "The remaining notes are on the crystal's structure and ground state.", "r²SCAN puts the magnetic metals Cr, Fe and Co too low in energy beside many of their compounds, so one that has been made can seem unstable, most of all where that element is among its competing phases.", "r²SCAN can give a metal moments that are too large, or that the real one lacks, and can choose the wrong order."], "caution": "Some of these results are doubtful; see the notes after them.", "structure": {"cell": {"a": 8.334, "b": 3.625, "c": 7.726, "beta": 106.78}, "sites": [["La", "2a", 0, 0, 0], ["La", "2a", 0.1466, 0, 0.5516], ["Fe", "2a", 0.4744, 0, 0.2713], ["Al", "2a", 0.7743, 0, 0.2785]], "relaxed_in": "r²SCAN", "starting_structure": "a calculated one from the Alexandria database"}, "values": {"curie_temperature_K": null, "mean_field_temperature_K": null, "curie_weiss_temperature_K": 276, "model_keeps_the_order": false, "magnon_bandwidth_meV": null, "mean_spins_with_what_they_induce_μB": {"Fe": 1.33}, "chief_couplings": [{"pair": "Fe–Fe", "distance_Å": 3.63, "neighbours": 2, "J_meV": 36.5}, {"pair": "Fe–Fe", "distance_Å": 4.54, "neighbours": 4, "J_meV": -11.5}, {"pair": "Fe–Fe", "distance_Å": 6.85, "neighbours": 4, "J_meV": 1.7}, {"pair": "Fe–Fe", "distance_Å": 7.25, "neighbours": 2, "J_meV": -1.5}, {"pair": "Fe–Fe", "distance_Å": 7.86, "neighbours": 4, "J_meV": 0.9}, {"pair": "Fe–Fe", "distance_Å": 9.09, "neighbours": 4, "J_meV": 1.3}]}, "ground_state": {"method": "r²SCAN", "program": "dft", "energy_above_hull_meV_per_atom": 230, "magnetic_order": "ferromagnetic", "kind_of_order_is_decided_in_this_method": false}, "notes_on_the_results": {"notes": ["In this calculation it is a metal. The moment on Al (0.15 μB) counts as induced, and not as a spin. Induced moments are by Hirshfeld's partitioning.", "All of one atom's couplings add up to: Fe +71.5 meV. The model fades them out between 12 and 24 Å, and each sum is of the faded ones, though the chief couplings are given whole. Couplings that aren't listed change these sums markedly.", "Cooled in UppASD, the model ends in another collinear order, 23 meV per spin below this order. That gain is 38.8% of the cooled state's energy. In that state the Fe–Fe pairs at 4.54 Å that are parallel in this order have a mean cosine of −1.00, and the Fe–Fe pairs at 6.85 Å that are parallel in this order have a mean cosine of −1.00.", "In a classical Monte Carlo (UppASD) the cooled state orders at 250 K, against 451 K in mean field. Since that state isn't the collinear order that was calculated, neither of its temperatures is given as a value. Couplings from small turns may not hold so far from the calculated order, so they suggest only that turning some spins would lower it. In two directions or three the order has next to no stiffness against a slow twist, since its couplings are weak there, or cancel. The Monte Carlo's figure then rests on what little holds the order together, and on the shape of the sample that was simulated, so it isn't given as a value. Whether and where the real crystal orders would also depend on quantum fluctuations and on the anisotropy, which is left out.", "The response is on a k-mesh of 800 points, with a smearing of 0.1 eV.", "A metal's distant couplings converge slowly. In our test on 142 metals of up to 16 atoms, by the force theorem, a k-mesh 1.5 times as fine, with the couplings faded out by 36 Å, changed the mean-field temperature by a median 1%. It changed those stiffnesses and magnon speeds that we would give as values by a median 3%, and one in ten by over 14%, and it reversed the order's stability against small turns in 9 of the metals.", "The remaining notes are on the crystal's structure and ground state.", "The magnetic order is undecided, since the lowest states are too close to rank with confidence."]}, "run_times": {"this_property": ["r²SCAN single point (4 atoms, 144 k-points, spin-polarised, light settings): 28 s on 4 vCPUs (Intel Xeon).", "r²SCAN single point with exchange couplings (4 atoms, 800 k-points, spin-polarised): 16 min on 16 vCPUs (Intel Xeon).", "UppASD, classical Heisenberg Monte Carlo temperature scan with the model's ground state (1 spin and 260 couplings per cell, supercells of some thousands of spins): 5.4 min on 2 vCPUs (AMD EPYC).", "Together these used 4.4 vCPU-hours."]}}